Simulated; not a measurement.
{"formula": "Sr3SbAs2", "space_group": "P-62m", "property": "effective masses", "method": {"name": "r²SCAN+rVV10 without spin–orbit coupling or phonons, as the bare bands' conductivity masses, averaged over each edge's carriers at 300 K", "program": "The DFT code and BoltzTraP2 26.3.1", "known_error": "Our tests don't cover masses that fail their checks, or that are from a gap under 0.1 eV."}, "notes": ["Carrier masses, by BoltzTraP2 on the DFT code's bands in r²SCAN+rVV10 without spin–orbit coupling, whose gap is 0.07 eV. They are averaged over the carriers in all of a band edge's valleys at 300 K, with one relaxation time. The figures in these notes are only a guide, and aren't given as values."], "caution": "Some of these results are doubtful; see the notes after them.", "values": {"electron_mass_mₑ": null, "hole_mass_mₑ": null}, "structure": {"cell": {"a": 8.464, "c": 6.338}, "sites": [["Sr", "3f", 0.33, 0, 0], ["Sr", "3g", 0.6367, 0, 0.5], ["Sb", "2e", 0, 0, 0.2763], ["As", "4h", "1/3", "2/3", 0.2057]], "relaxed_in": "r²SCAN+rVV10", "starting_structure": "a calculated one from the Open Quantum Materials Database"}, "ground_state": {"method": "r²SCAN+rVV10", "program": "dft", "energy_above_hull_meV_per_atom": 21, "magnetic_order": "none"}, "notes_on_the_results": {"notes": ["Electrons, whose edge lies at A: 1.02 mₑ in the ab plane and 0.096 along c, with a harmonic mean of 0.24. Their density-of-states mass, with all bands and valleys, is 0.43 mₑ. At the edge's own wavevector, the next band lies 0.60 eV higher. Among the states within 0.1 eV of the edge, that vertical distance falls to about 0.49 eV.", "Holes, whose edge lies at Γ: 0.77 mₑ in the ab plane and 0.40 along c, with a harmonic mean of 0.59. Their density-of-states mass, with all bands and valleys, is 0.94 mₑ. Two bands meet at the edge, to within 5 meV.", "With a gap under 0.1 eV the masses are unsure, since a slight error in the levels could close it, or change a light mass greatly.", "The remaining notes are on the crystal's structure and ground state.", "In r²SCAN+rVV10, a gap as narrow as this crystal's is often half the real one, or less."]}, "run_times": {"this_property": ["r²SCAN+rVV10 single point with band energies, 6 runs (12 atoms, 150 k-points): from 14 s (bands at 20 k-points) to 34 s (bands at 320 k-points) on 16 vCPUs (AMD EPYC), summing to 2.5 min.", "BoltzTraP2, band interpolation and Boltzmann transport (12 atoms, 4 bands, 443 irreducible k-points): 15 s on 4 vCPUs (AMD EPYC).", "Together these used 41 vCPU-minutes."]}}